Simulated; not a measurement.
{"formula": "Ag2Au9In", "space_group": "P4/mmm", "property": "relaxed structure and formation energy", "method": {"name": "r²SCAN", "program": "dft", "known_error": "On alloys and other crystals with few anions or none in our tests, it missed measured formation enthalpies by 0.05 eV per atom and volumes by 1.5% on average. Its competing phases and elements may have used any of our builds. Put on one zero, their energies agreed within 0.13 meV per atom in nine of ten, but about one magnetic run in fifty ended in another state."}, "notes": ["A learned potential took the relaxation's first steps, and DFT finished it. No distortion of lower symmetry was looked for, except any that an order of spins or orbitals brings, so the crystal may be unstable against one.", "The values with spin–orbit coupling rest on a further run, with no atom moved. All the others leave it out.", "The hull is built from a list of measured and predicted phases of these elements, in the same method. Most of those were relaxed by a learned potential and then loosely by DFT, which in a few left the potential's cell as it was.", "In our tests the cohesive energies of 22 transition metals missed by 0.4 eV per atom on average, and a compound carries its elements' errors in proportion.", "The states at the Fermi level are averaged over about 0.1 eV.", "A label such as Au1 counts that element's sites, in the structure's order.", "The formation energy is relative to fcc Ag, fcc Au and tetragonal In.", "Our list of phases has no other structure of this formula, so none was compared."], "values": {"formation_energy_eV_per_atom": -0.08, "energy_above_hull_meV_per_atom": 7, "cohesive_energy_eV_per_atom": 3.33, "band_gap_eV": 0.0, "states_at_fermi_level_per_eV_per_atom": 0.28, "unenhanced_sommerfeld_coefficient_mJ_per_K2_per_mol_of_atoms": 0.65, "density_g_per_cm3": 16.4, "volume_Å3_per_atom": 17.75, "magnetic_order": "none", "formation_energy_with_spin_orbit_eV_per_atom": -0.079, "band_gap_with_spin_orbit_eV": 0.0, "states_at_fermi_level_with_spin_orbit_per_eV_per_atom": 0.29, "dimensions_of_bonding": 3, "is_polar": false, "nearest_neighbours_Å": {"Ag–Au": 2.9, "Au–Au": 2.9, "Au–In": 2.94}, "neighbours": {"Ag": "12 Au (4 at 2.90, 4 at 2.92 and 4 at 2.94 Å) [cuboctahedron]", "Au1": "4 In at 2.94 Å and 8 Au at 2.96 Å [cuboctahedron]", "Au2": "4 Ag at 2.90 Å and 8 Au (4 at 2.90 and 4 at 2.94 Å) [cuboctahedron]", "Au3": "8 Au (4 at 2.90 and 4 at 2.91 Å) and 4 Ag at 2.94 Å [cuboctahedron]", "Au4": "8 Au (2 at 2.91, 4 at 2.94 and 2 at 2.96 Å), 2 Ag at 2.92 Å and 2 In at 2.96 Å [cuboctahedron]", "In": "12 Au (4 at 2.94 and 8 at 2.96 Å) [cuboctahedron]"}, "lowest_mixture_of_other_formulas": [{"formula": "AgAu3", "space_group": "Pm-3m", "share_of_atoms": 0.667, "formation_energy_eV_per_atom": -0.06, "structure_is_from": "the Materials Project"}, {"formula": "Au10In3", "space_group": "P6_3/m", "share_of_atoms": 0.309, "formation_energy_eV_per_atom": -0.131, "structure_is_from": "the Materials Project"}, {"formula": "AuIn", "space_group": "Cmcm", "share_of_atoms": 0.024, "formation_energy_eV_per_atom": -0.28, "structure_is_from": "our own calculations"}], "energy_above_that_mixture_meV_per_atom": 7}, "structure": {"cell": {"a": 4.154, "c": 12.345}, "sites": [["Ag", "2g", 0, 0, 0.3363], ["Au", "1c", 0.5, 0.5, 0], ["Au", "2e", 0, 0.5, 0.5], ["Au", "2h", 0.5, 0.5, 0.3362], ["Au", "4i", 0, 0.5, 0.1706], ["In", "1a", 0, 0, 0]], "relaxed_in": "r²SCAN", "before_relaxation": {"source": "a calculated one from the Alexandria database", "space_group": "P4/mmm", "cell": {"a": 4.209, "c": 12.397}, "sites": [["Ag", "2g", 0, 0, 0.3364], ["Au", "1c", 0.5, 0.5, 0], ["Au", "2e", 0, 0.5, 0.5], ["Au", "2h", 0.5, 0.5, 0.3358], ["Au", "4i", 0, 0.5, 0.1703], ["In", "1a", 0, 0, 0]]}}, "notes_on_the_results": {"notes": ["The relaxed crystal is itself among the listed phases, one from Alexandria.", "No lower state came from starting with parallel spins."]}, "run_times": {"relaxation_and_ground_state": ["The learned potential PET-MAD, first guess at the structure, which DFT may not use (12 atoms): 20 s on 4 vCPUs (Intel Xeon).", "r²SCAN single point, 5 runs (12 atoms): from 13 s (144 k-points, light settings) to 29 s (432 k-points) on 4 vCPUs (Intel Xeon), summing to 92 s.", "r²SCAN relaxation (12 atoms, 243 k-points, 6 steps): 12 s on 16 vCPUs (AMD EPYC).", "r²SCAN single point with band energies (12 atoms, 196 k-points, bands at 121 k-points): 8 s on 16 vCPUs (AMD EPYC).", "r²SCAN single point with density of states (12 atoms, 147 k-points, 1,176-point k-mesh for the density of states): 12 s on 16 vCPUs (AMD EPYC).", "r²SCAN+SOC single point with density of states (12 atoms, 147 k-points, 1,176-point k-mesh for the density of states): 40 s on 16 vCPUs (AMD EPYC).", "Together these used 27 vCPU-minutes."]}}